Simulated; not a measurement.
{"formula": "NaClF5", "space_group": "Cmcm", "property": "band gap", "method": {"name": "HSE06, without phonons or spin–orbit coupling", "program": "dft", "known_error": "In our tests HSE06 closed several narrow gaps, of up to 0.3 eV, and an optical one of 0.75 eV. A zero can also be false where the real crystal has a lower symmetry."}, "notes": ["The calculation keeps the crystal's symmetry, so it could miss a gap that needs orbitals or charges to order, or atoms to pair."], "caution": "The crystal's structure or ground state is in some doubt; see the notes after the results.", "values": {"band_gap_eV": 0.0}, "structure": {"cell": {"a": 4.352, "b": 9.984, "c": 9.502}, "sites": [["Na", "4a", 0, 0, 0], ["Cl", "4c", 0, 0.3215, 0.25], ["F", "4c", 0, 0.8366, 0.25], ["F", "8f", 0, 0.1972, 0.1174], ["F", "8f", 0, 0.4482, 0.1174]], "relaxed_in": "r²SCAN", "starting_structure": "a calculated one from the Alexandria database"}, "ground_state": {"method": "r²SCAN", "program": "dft", "energy_above_hull_meV_per_atom": 108, "band_gap_eV": 0.0, "magnetic_order": "none"}, "notes_on_the_results": {"notes": ["The remaining notes are on the crystal's structure and ground state.", "In our runs, under 1% of the halogen-rich crystals that began from a measured structure were metals without moments. So the real crystal may distort, split its valences or take moments, and have a gap, though HSE06 seldom opened one in such a metal's own structure."]}, "run_times": {"this_property": ["HSE06 single point with band energies (14 atoms, 108 k-points, bands at 6 k-points): 35 s on 16 vCPUs (Intel Xeon)."]}}